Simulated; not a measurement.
{"material": "amorphous Sn₇₅W₁₃In₁₂ oxide", "nominal_atomic_percent": {"In": 3.91, "O": 67.43, "Sn": 24.43, "W": 4.23}, "how_its_cells_were_made": "The learned potential PET-MAD-S 1.6 cooled 6 melts of about 99 atoms (starting temperature 3400 to 3800 K) at 76 to 83 K/ps, with its pressure corrected to DFT's, to 45% of their starting temperature, and then to 300 K in a few ps. VASP, in r²SCAN+rVV10 without spin, then relaxed each glass's atoms and volume at 0 K. Springs kept the hot anions from pairing. So fast a quench leaves more disorder than a real glass has, and the composition may really crystallise or unmix.", "cell": "Number 5 of 6. One cell's values scatter about the glass's.", "atoms_in_the_cell": {"In": 4, "O": 69, "Sn": 24, "W": 5}, "structure": {"method": "A learned potential's quench, last relaxed in r²SCAN+rVV10 by our DFT code.", "cubic_cell_side_angstrom": 11.179, "positions_angstrom": {"In": [[3.16, 2.97, 4.81], [10.5, 6.32, 8.59], [9.74, 0.29, 5.53], [1.72, 7.0, 10.81]], "O": [[4.66, 3.32, 6.41], [9.21, 7.08, 7.11], [3.75, 7.82, 1.94], [8.6, 5.29, 9.43], [9.43, 2.31, 5.04], [8.53, 0.78, 0.82], [10.44, 2.14, 2.62], [3.43, 5.58, 6.84], [7.48, 9.25, 0.26], [4.76, 2.6, 3.53], [8.8, 10.84, 7.42], [1.41, 3.54, 5.75], [6.82, 0.25, 10.03], [0.25, 5.04, 7.29], [6.89, 9.17, 8.04], [4.95, 9.31, 10.37], [4.03, 8.98, 7.29], [1.36, 6.62, 1.71], [2.83, 5.09, 4.17], [11.08, 1.4, 6.95], [5.7, 6.84, 10.55], [4.72, 10.15, 1.56], [5.32, 10.8, 4.4], [5.51, 5.32, 5.02], [0.57, 7.87, 9.22], [2.97, 2.92, 0.85], [10.27, 10.09, 10.68], [7.68, 2.87, 10.01], [5.73, 4.31, 8.69], [5.05, 5.65, 2.39], [6.87, 2.12, 7.71], [0.5, 0.18, 1.38], [0.63, 8.93, 3.03], [5.98, 3.95, 0.75], [5.76, 6.7, 7.55], [3.03, 1.0, 5.72], [8.84, 3.75, 1.06], [9.31, 7.37, 3.97], [3.05, 0.42, 10.87], [1.85, 2.58, 3.19], [6.59, 7.91, 2.5], [10.5, 5.0, 2.43], [1.86, 10.05, 6.47], [8.07, 10.2, 4.98], [4.73, 1.94, 10.0], [0.14, 5.43, 10.36], [5.1, 0.22, 7.38], [1.53, 7.5, 6.6], [7.75, 5.02, 3.75], [9.34, 3.24, 7.86], [7.42, 2.66, 2.83], [5.77, 1.21, 1.24], [1.86, 9.14, 0.38], [2.83, 1.89, 8.29], [0.71, 6.78, 4.45], [3.29, 3.98, 9.62], [9.17, 9.75, 2.36], [10.42, 9.42, 5.91], [2.92, 9.12, 4.36], [9.94, 4.76, 5.09], [3.27, 7.5, 9.27], [1.02, 1.75, 10.28], [0.4, 0.3, 4.34], [1.51, 10.5, 8.82], [9.77, 7.2, 1.0], [2.72, 0.21, 2.71], [7.28, 7.74, 5.43], [7.36, 4.78, 6.82], [3.25, 5.67, 0.36]], "Sn": [[4.85, 4.94, 10.6], [8.49, 8.92, 6.68], [3.11, 5.91, 2.37], [5.5, 8.25, 0.93], [7.86, 8.73, 3.66], [7.33, 2.44, 0.75], [6.03, 4.17, 3.09], [1.67, 0.71, 7.25], [1.61, 5.6, 5.82], [2.54, 9.39, 2.29], [4.72, 0.66, 2.85], [10.85, 7.03, 2.72], [1.08, 10.82, 10.73], [8.41, 6.02, 5.44], [9.86, 5.28, 0.48], [10.67, 3.33, 6.35], [5.21, 8.13, 8.78], [7.01, 0.08, 8.1], [2.1, 8.64, 8.11], [4.83, 2.17, 7.98], [9.25, 3.62, 3.35], [5.04, 0.07, 10.9], [0.95, 8.76, 5.06], [3.95, 10.33, 5.75]], "W": [[0.77, 1.22, 2.86], [7.82, 3.87, 8.53], [2.75, 2.37, 10.41], [8.89, 10.23, 0.66], [5.18, 5.19, 6.73]]}}, "density": {"method": "The volume that VASP's r²SCAN+rVV10 gave after the learned potential's quench.", "known_error": "It was 4% from the measured density (root mean square) in 45 oxide glasses and dense films.", "g_per_cm3": 6.34}, "thermal_conductivity": {"method": "Calculated by the harmonic theory of Allen and Feldman, in r²SCAN+rVV10 without spin, by our plane-wave PAW DFT code. That relaxed the cell's atoms again at its volume, to 0.003 eV/Å, and found its force constants by perturbation theory, at 500 eV and Γ. They were interpolated to 4×4×4 wavevectors, with the long-ranged forces of the Born charges. A mode's diffusivity sums its couplings to the others by the heat flux, and we gave that sum's delta function a Gaussian's standard deviation of 1.1 meV, which is four spacings of the lower half of the modes. The modes have Bose–Einstein statistics, and the structure is frozen at every temperature. Anharmonicity, the long free paths of sound waves, any electrons' heat and a film's interfaces are left out.", "known_error": "It usually reads low, and it failed its check on films. For about 55 bulk oxide glasses at room temperature, it gave a median 0.8 of the measured value, and 0.65 to 1.1 for eight in ten. About a quarter of those were measured as diffusivities, which we multiplied by our own heat capacities. For 19 oxide and nitride films the median was 0.8 too, but that range was 0.5 to 1.6, and it predicted the changes between one laboratory's films no better than assuming none. In–Zn and In–Ga–Zn oxides read 0.45 to 0.75, and no oxide of Hf or Zr could be checked. Other temperatures are nearly unchecked, and the cold values can be much lower still, as Si₃N₄'s was at 100 K.", "at_300_k_w_per_m_k": 0.672, "along_x_y_and_z_at_300_k_w_per_m_k": [0.627, 0.706, 0.684], "by_temperature_w_per_m_k": {"100 K": 0.373, "150 K": 0.493, "200 K": 0.575, "250 K": 0.632, "300 K": 0.672, "400 K": 0.722, "500 K": 0.75, "600 K": 0.767}}, "dielectric_response": {"method": "Perturbation theory in r²SCAN+rVV10 by our DFT code, on a shifted 2×2×2 mesh, with the ions' part from the harmonic modes at Γ. One soft mode can dominate that part in a cell.", "known_error": "These weren't themselves checked against measurements. In 356 oxide cells both constants were a median 2% above those of a method in VASP, whose static constant erred by about 25% against measured oxides. That one was 1.6 to 1.8 times too high for five of nine films with much La or Zr, and only 0.4 to 0.6 of the four highest measured constants, those of Nb₂O₅, SrTa₂O₆, LaLuO₃ and a bismuth borate.", "electronic_dielectric_constant": 4.04, "static_dielectric_constant": 14.6, "mean_born_charges_e": {"In": 3.45, "O": -2.03, "Sn": 4.15, "W": 5.28}}, "run_times": ["r²SCAN+rVV10 relaxation, perturbation theory with a field and Allen–Feldman sums in our DFT code (102 atoms): 623 s on 16 vCPUs (AMD EPYC)."]}